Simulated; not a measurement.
{"formula": "La4PdS7", "space_group": "C2/m", "property": "relaxed structure and formation energy", "method": {"name": "r²SCAN", "program": "dft", "known_error": "On compounds other than oxides and halides in our tests, it missed measured formation enthalpies by 0.06 eV per atom and volumes by 1.6% on average. Its competing phases and elements may have used any of our builds. Put on one zero, their energies agreed within 0.13 meV per atom in nine of ten, but about one magnetic run in fifty ended in another state."}, "notes": ["A learned potential took the relaxation's first steps, and DFT finished it. No distortion of lower symmetry was looked for, except any that an order of spins or orbitals brings, so the crystal may be unstable against one.", "The hull is built from a list of measured and predicted phases of these elements, in the same method. Most of those were relaxed by a learned potential and then loosely by DFT, which in a few left the potential's cell as it was.", "In our tests the cohesive energies of 22 transition metals missed by 0.4 eV per atom on average, and a compound carries its elements' errors in proportion.", "A label such as La1 counts that element's sites, in the structure's order.", "Our list of phases has no other structure of this formula, so none was compared."], "caution": "Some of these results are doubtful; see the notes after them.", "structure": {"cell": {"a": 15.436, "b": 4.731, "c": 10.791, "beta": 130.63}, "sites": [["La", "4i", 0.2747, 0, 0.6708], ["La", "4i", 0.4131, 0, 0.2176], ["Pd", "2a", 0, 0, 0], ["S", "2b", 0, 0.5, 0], ["S", "4i", 0.0719, 0, 0.2707], ["S", "4i", 0.216, 0, 0.8625], ["S", "4i", 0.3632, 0, 0.4455]], "relaxed_in": "r²SCAN", "before_relaxation": {"source": "a calculated one from the Open Quantum Materials Database", "space_group": "C2/m", "cell": {"a": 15.483, "b": 4.721, "c": 10.838, "beta": 131.25}, "sites": [["La", "4i", 0.2733, 0, 0.6704], ["La", "4i", 0.4131, 0, 0.2197], ["Pd", "2a", 0, 0, 0], ["S", "2b", 0, 0.5, 0], ["S", "4i", 0.0734, 0, 0.2734], ["S", "4i", 0.2167, 0, 0.8628], ["S", "4i", 0.3641, 0, 0.4436]]}}, "values": {"formation_energy_eV_per_atom": -2.088, "energy_above_hull_meV_per_atom": 88, "cohesive_energy_eV_per_atom": 5.46, "band_gap_eV": 0.0, "states_at_fermi_level_per_eV_per_atom": 0.13, "unenhanced_sommerfeld_coefficient_mJ_per_K2_per_mol_of_atoms": 0.31, "density_g_per_cm3": 4.92, "volume_Å3_per_atom": 24.92, "magnetic_order": "none", "dimensions_of_bonding": 3, "is_polar": false, "nearest_neighbours_Å": {"Pd–S": 2.35, "La–S": 2.75}, "neighbours": {"La1 and La2": "8 S at 2.75 to 3.48 Å [LaS₈ cube]", "Pd": "4 S (2 at 2.35 and 2 at 2.37 Å) [PdS₄ square]", "S1": "2 Pd at 2.37 Å (180° apart) and 4 La (2 at 2.94 and 2 at 3.38 Å)", "S2": "1 Pd at 2.35 Å and 5 La (2 at 3.11, 2 at 3.18 and 1 at 3.29 Å)", "S3": "4 La (1 at 2.75, 2 at 2.84 and 1 at 2.96 Å)", "S4": "5 La (4 at 2.87 to 3.02 and 1 at 3.48 Å)"}, "shortest_distances_of_other_pairs_Å": {"La–Pd": 3.77}, "lowest_mixture_of_other_formulas": [{"formula": "La2S3", "space_group": "Pnma", "share_of_atoms": 0.677, "formation_energy_eV_per_atom": -2.517, "structure_is_from": "the Materials Project"}, {"formula": "LaPd3S4", "space_group": "Pm-3n", "share_of_atoms": 0.222, "formation_energy_eV_per_atom": -1.123, "structure_is_from": "the Materials Project"}, {"formula": "La10S19", "space_group": "P4_2/n", "share_of_atoms": 0.101, "formation_energy_eV_per_atom": -2.214, "structure_is_from": "the Materials Project"}], "energy_above_that_mixture_meV_per_atom": 88}, "notes_on_the_results": {"notes": ["The states at the Fermi level are averaged over about 0.1 eV. Its bands overlap so little that this average may be what gives it most of them, so they and the Sommerfeld coefficient are only rough.", "Through its 8 S, La1 shares faces with 3 La, edges with 7 La and 2 Pd, and corners with 4 La and 1 Pd. Through its 8 S, La2 shares a face with 1 La, edges with 10 La and 2 Pd, and corners with 4 La. Through its 4 S, Pd shares edges with 8 La, and corners with 2 La and 2 Pd (Pd–S–Pd 180°).", "The formation energy is relative to double hcp La, fcc Pd (ferromagnetic in r²SCAN, unlike the real metal; the moments lower that metal by about 10 meV per Pd atom) and orthorhombic S₈.", "No lower state came from starting with parallel spins.", "It has no gap, as the valence and conduction bands overlap, by at least 0.07 eV.", "Its bands, in r²SCAN, touch or overlap only slightly, and that functional can close a real gap."]}, "run_times": {"relaxation_and_ground_state": ["The learned potential PET-MAD, first guess at the structure, which DFT may not use (12 atoms): 13 s on 4 vCPUs (AMD EPYC).", "r²SCAN single point, 2 runs (12 atoms): 15 s (120 k-points, light settings) and 19 s (40 k-points, spin-polarised) on 4 vCPUs (AMD EPYC).", "r²SCAN single point, 3 runs (12 atoms): from 10 s (120 k-points, spin-polarised, light settings) to 15 s (375 k-points) on 16 vCPUs (AMD EPYC), summing to 36 s.", "r²SCAN relaxation, 2 runs (12 atoms): 13 s (72 k-points, 6 steps) and 14 s (144 k-points, 5 steps) on 16 vCPUs (AMD EPYC).", "r²SCAN single point with band energies, 2 runs (12 atoms, 160 k-points): 12 s (bands at 37 k-points) and 25 s (bands at 225 k-points) on 16 vCPUs (AMD EPYC).", "Together these used 30 vCPU-minutes."]}}